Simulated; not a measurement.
{"material": "amorphous Zn₇₆Sn₁₈Ga₆ oxide", "nominal_atomic_percent": {"Ga": 2.71, "O": 54.75, "Sn": 8.14, "Zn": 34.39}, "how_its_cells_were_made": "The learned potential PET-MAD-S 1.6 cooled 6 melts of about 100 atoms (starting temperature 2400 to 3500 K) at 53 to 78 K/ps, with its pressure corrected to DFT's, to 45% of their starting temperature, and then to 300 K in a few ps. VASP, in r²SCAN+rVV10 without spin, then relaxed each glass's atoms and volume at 0 K. Springs kept the hot anions from pairing. So fast a quench leaves more disorder than a real glass has, and the composition may really crystallise or unmix.", "cell": "Number 3 of 6. One cell's values scatter about the glass's.", "atoms_in_the_cell": {"Ga": 2, "O": 53, "Sn": 8, "Zn": 34}, "structure": {"method": "A learned potential's quench, last relaxed in r²SCAN+rVV10 by our DFT code.", "cubic_cell_side_angstrom": 10.701, "positions_angstrom": {"Ga": [[7.28, 7.83, 8.11], [3.84, 7.84, 1.29]], "O": [[6.91, 6.04, 2.09], [9.95, 4.52, 3.11], [5.79, 3.74, 4.5], [8.18, 10.43, 1.46], [2.45, 5.14, 8.43], [2.49, 5.25, 5.48], [0.0, 6.95, 5.31], [0.63, 6.82, 10.14], [7.5, 3.36, 1.5], [9.87, 1.52, 7.7], [0.6, 3.1, 9.32], [8.97, 4.09, 6.09], [6.36, 8.77, 6.6], [1.81, 1.09, 0.2], [8.27, 1.68, 4.21], [4.24, 3.55, 1.79], [4.75, 6.79, 5.2], [3.71, 9.78, 6.01], [9.21, 9.44, 4.27], [4.85, 4.59, 7.39], [1.59, 4.07, 1.07], [2.36, 7.82, 7.39], [3.59, 2.15, 6.15], [3.36, 6.25, 0.02], [4.18, 6.48, 2.55], [6.94, 9.4, 9.06], [7.85, 6.64, 4.64], [1.61, 7.15, 2.88], [10.45, 5.62, 7.68], [9.66, 1.93, 1.3], [3.06, 1.35, 3.53], [3.61, 9.4, 2.47], [6.53, 8.79, 3.46], [9.57, 7.48, 2.31], [3.0, 8.87, 10.61], [4.91, 7.4, 8.54], [0.26, 1.98, 3.93], [9.02, 7.95, 7.34], [1.15, 9.76, 4.82], [6.05, 5.2, 10.27], [6.67, 1.52, 6.95], [4.03, 3.17, 9.62], [1.77, 0.14, 7.95], [4.72, 0.21, 8.77], [1.17, 3.15, 6.48], [7.18, 6.02, 7.21], [5.57, 8.48, 0.77], [8.63, 3.69, 8.92], [8.06, 6.94, 9.68], [5.84, 1.1, 2.57], [0.63, 9.47, 1.99], [10.05, 10.41, 9.99], [7.24, 1.51, 9.96]], "Sn": [[9.02, 6.19, 6.19], [3.02, 3.9, 6.86], [7.74, 1.56, 2.27], [0.18, 8.27, 3.79], [4.4, 8.03, 6.69], [0.59, 1.06, 9.21], [10.27, 3.55, 7.6], [4.36, 5.24, 9.26]], "Zn": [[10.04, 0.43, 4.41], [5.48, 9.96, 2.35], [6.77, 2.38, 5.32], [7.46, 5.15, 8.94], [4.92, 9.23, 9.76], [7.59, 8.65, 5.11], [1.92, 2.07, 4.9], [2.33, 7.56, 9.36], [1.23, 4.86, 10.02], [8.09, 10.4, 10.16], [8.2, 8.81, 2.49], [8.04, 1.83, 8.18], [3.04, 10.24, 4.15], [3.54, 0.7, 7.35], [0.23, 3.2, 2.13], [8.63, 5.77, 2.86], [3.07, 5.11, 1.7], [9.55, 3.27, 4.46], [2.95, 2.64, 0.51], [5.92, 6.93, 3.52], [9.88, 7.19, 8.96], [6.27, 10.5, 7.54], [0.53, 7.55, 1.18], [8.58, 2.97, 10.67], [4.61, 2.48, 3.42], [2.33, 10.25, 1.22], [5.93, 4.42, 1.51], [5.91, 5.18, 5.83], [1.6, 9.48, 6.64], [5.42, 1.9, 9.55], [10.26, 0.09, 1.21], [6.79, 7.0, 0.42], [1.32, 6.31, 6.62], [2.98, 6.38, 4.08]]}}, "density": {"method": "The volume that VASP's r²SCAN+rVV10 gave after the learned potential's quench.", "known_error": "It was 4% from the measured density (root mean square) in 45 oxide glasses and dense films.", "g_per_cm3": 5.64}, "thermal_conductivity": {"method": "Calculated by the harmonic theory of Allen and Feldman, in r²SCAN+rVV10 without spin, by our plane-wave PAW DFT code. That relaxed the cell's atoms again at its volume, to 0.003 eV/Å, and found its force constants by perturbation theory, at 500 eV and Γ. They were interpolated to 4×4×4 wavevectors, with the long-ranged forces of the Born charges. A mode's diffusivity sums its couplings to the others by the heat flux, and we gave that sum's delta function a Gaussian's standard deviation of 0.98 meV, which is four spacings of the lower half of the modes. The modes have Bose–Einstein statistics, and the structure is frozen at every temperature. Anharmonicity, the long free paths of sound waves, any electrons' heat and a film's interfaces are left out.", "known_error": "It usually reads low, and it failed its check on films. For about 55 bulk oxide glasses at room temperature, it gave a median 0.8 of the measured value, and 0.65 to 1.1 for eight in ten. About a quarter of those were measured as diffusivities, which we multiplied by our own heat capacities. For 19 oxide and nitride films the median was 0.8 too, but that range was 0.5 to 1.6, and it predicted the changes between one laboratory's films no better than assuming none. In–Zn and In–Ga–Zn oxides read 0.45 to 0.75, and no oxide of Hf or Zr could be checked. Other temperatures are nearly unchecked, and the cold values can be much lower still, as Si₃N₄'s was at 100 K.", "at_300_k_w_per_m_k": 0.709, "along_x_y_and_z_at_300_k_w_per_m_k": [0.771, 0.656, 0.7], "by_temperature_w_per_m_k": {"100 K": 0.424, "150 K": 0.54, "200 K": 0.619, "250 K": 0.672, "300 K": 0.709, "400 K": 0.753, "500 K": 0.777, "600 K": 0.791}}, "dielectric_response": {"method": "Perturbation theory in r²SCAN+rVV10 by our DFT code, on a shifted 2×2×2 mesh, with the ions' part from the harmonic modes at Γ. One soft mode can dominate that part in a cell.", "known_error": "These weren't themselves checked against measurements. In 356 oxide cells both constants were a median 2% above those of a method in VASP, whose static constant erred by about 25% against measured oxides. That one was 1.6 to 1.8 times too high for five of nine films with much La or Zr, and only 0.4 to 0.6 of the four highest measured constants, those of Nb₂O₅, SrTa₂O₆, LaLuO₃ and a bismuth borate.", "electronic_dielectric_constant": 4.15, "static_dielectric_constant": 12.0, "mean_born_charges_e": {"Ga": 2.96, "O": -2.01, "Sn": 3.77, "Zn": 2.08}}, "run_times": ["r²SCAN+rVV10 relaxation, perturbation theory with a field and Allen–Feldman sums in our DFT code (97 atoms): 620 s on 16 vCPUs (AMD EPYC)."]}